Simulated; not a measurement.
{"formula": "HfFe2", "space_group": "Fd-3m", "property": "magnetic ground state among collinear orders", "method": {"name": "r²SCAN", "program": "dft", "known_error": "On metals of V to Ni other than oxides and halides in our tests, it told rightly whether a magnet has a net moment or is an antiferromagnet in 82 of 96, made strong magnets' net moments 14% too large on average, and gave moments to 13 of 22 that have no magnetic order."}, "notes": ["The moments are spins alone, and a site's is that within a sphere whose radius is about 0.4 of its atom's shortest bond.", "The values with spin–orbit coupling rest on a further run, with no atom moved and the spins started along c. All the others leave it out.", "Moments that are too large can reverse the polarisation's sign, as they do in iron.", "In our tests r²SCAN made most magnetic metals' net moments too large, a few by over half. A weak moment can be several times too large, and even a large one may not be real."], "caution": "Some of these results are doubtful; see the notes after them.", "structure": {"origin_choice": 2, "cell": {"a": 7.031}, "sites": [["Hf", "8a", 0.125, 0.125, 0.125], ["Fe", "16d", 0.5, 0.5, 0.5]], "relaxed_in": "r²SCAN", "starting_structure": "a calculated one from the Materials Project"}, "values": {"magnetic_order": "ferrimagnetic", "kind_of_order_is_decided_in_this_method": true, "net_moment_μB_per_formula_unit": 3.69, "magnetisation_T": 0.99, "site_moments_μB": {"Hf": -0.57, "Fe": 2.46}, "spin_polarisation_at_fermi_level_percent": -5, "with_spin_orbit": {"sizes_of_spin_moments_μB": {"Hf": 0.57, "Fe": 2.45}, "net_spin_moment_μB_per_formula_unit": 3.65}, "without_it_on_the_same_k_points": {"sizes_of_spin_moments_μB": {"Hf": 0.58, "Fe": 2.45}, "net_spin_moment_μB_per_formula_unit": 3.65}, "list_of_orders": [{"order": "parallel spins on Fe with Hf opposed", "energy_meV_per_magnetic_atom": 0}, {"order": "spins opposed in 1/4 of the Fe–Fe pairs at 2.49 Å and half at 4.31 Å", "energy_meV_per_magnetic_atom": 177}, {"order": "spins opposed in 1/3 of the Fe–Fe pairs at 2.49 Å and 2/3 at 4.31 Å", "energy_meV_per_magnetic_atom": 257}, {"order": "spins opposed in 2/3 of the Fe–Fe pairs at 2.49 Å and 2/3 at 4.31 Å (1.9 μB on Fe)", "energy_meV_per_magnetic_atom": 401}]}, "measured": ["The measured magnetic order is ferromagnetic (quoted by El Bidaoui et al., Journal of Alloys and Compounds, 2024).", "The measured net moment is 3.36 μB per formula unit, at 4.2 K (quoted by Zhang and Zhang, arXiv:1503.06017, 2015).", "A real order can be non-collinear, or repeat over a longer distance than any of the few arrangements that are calculated.", "A measured moment includes the orbital part, which a calculation without spin–orbit coupling leaves out.", "Measured: net moment 1.12 μB/atom (at 4.2 K).", "Measured: saturation moment per atom 1.12 μB (4.2 K, saturation magnetization).", "Measured: saturation moment per atom 0.973 μB (MgCu2 type)."], "ground_state": {"method": "r²SCAN", "program": "dft", "energy_above_hull_meV_per_atom": 0}, "notes_on_the_results": {"notes": ["By their coarse meshes of k-points, the list's energies can be several meV off.", "The polarisation is averaged over about 0.1 eV, and is negative since it favours the minority spin.", "This is the lowest state found from seven collinear starts. The list's distances and energies, per Fe, are from rougher runs with fewer k-points, on the structure relaxed from parallel spins. With the two compared states relaxed and with the full k-points, the best other state whose large spins aren't parallel lies 174 meV per Fe higher. The list leaves out further states, from +417 up."]}}